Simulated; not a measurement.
{"formula": "CaZn2IrO6", "space_group": "C2/c", "property": "altermagnetism and spin splitting", "method": {"name": "r²SCAN", "program": "dft", "known_error": "Its classing of a given order agreed with a second analysis for all 137 antiferromagnets in our tests, so it is as sure as the calculated order and structure."}, "notes": ["These values belong to the calculated collinear order, which may well not be the real one, and another order would have others.", "The values leave out spin–orbit coupling.", "The remaining notes are on the crystal's structure and ground state.", "The magnetic orders were compared without spin–orbit coupling, which is strong on Ir, and can change which is lowest.", "r²SCAN can choose the wrong magnetic order, or give one to a crystal that really has none."], "caution": "The crystal's structure or ground state is in some doubt; see the notes after the results.", "structure": {"cell": {"a": 9.416, "b": 9.428, "c": 5.55, "beta": 96.28}, "sites": [["Ca", "4e", 0, 0.0906, 0.25], ["Zn", "8f", 0.1778, 0.4075, 0.3015], ["Ir", "4e", 0, 0.7277, 0.25], ["O", "8f", 0.1039, 0.2707, 0.0624], ["O", "8f", 0.1164, 0.1156, 0.6375], ["O", "8f", 0.1275, 0.4122, 0.6369]], "relaxed_in": "r²SCAN", "starting_structure": "a calculated one from the Alexandria database"}, "values": {"is_altermagnet": false, "largest_spin_moment_within_a_sphere_μB": 1.04}, "ground_state": {"method": "r²SCAN", "program": "dft", "energy_above_hull_meV_per_atom": 56, "magnetic_order": "antiferromagnetic"}, "notes_on_the_results": {"notes": ["In the calculated order, spins are opposed in all of the Ir–Ir pairs at 5.11 Å and in all at 5.21 Å. The real crystal's pattern can be another.", "It isn't an altermagnet, since an inversion takes one spin's atoms to the other's, which makes the two spins' bands the same at every k-point. None of the orders that were searched is one.", "The remaining notes are on the crystal's structure and ground state.", "Without a U, the gap in r²SCAN of a compound with moments on an open d shell can be several times too narrow."]}}